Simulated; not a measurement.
{"formula": "MnNiSb", "space_group": "F-43m", "property": "relaxed structure and ground state", "method": {"name": "revPBE", "program": "dft", "in_general": "The crystal is relaxed with density functional theory in a plane-wave PAW code, using revPBE, a GGA functional, with spin. DFT starts from a learned potential's guess (PET-MAD or PET-OMat) where that lies near the starting structure, and from the starting structure too where the guess goes far. A few collinear magnetic orders are tried wherever a moment survives, and the relaxation keeps the starting symmetry unless such an order lowers it. All this is at 0 K, for perfectly ordered crystals, without zero-point energy, spin–orbit coupling, a Hubbard U or long-range dispersion forces."}, "structure": {"cell": {"a": 5.953}, "sites": [["Mn", "4a", 0, 0, 0], ["Ni", "4c", 0.25, 0.25, 0.25], ["Sb", "4b", 0.5, 0.5, 0.5]], "relaxed_in": "revPBE", "starting_structure": "a measured one from the Crystallography Open Database", "before_relaxation": {"space_group": "F-43m", "cell": {"a": 5.927}, "sites": [["Mn", "4a", 0, 0, 0], ["Ni", "4c", 0.25, 0.25, 0.25], ["Sb", "4b", 0.5, 0.5, 0.5]]}}, "values": {"volume_Å3_per_atom": 17.58, "density_g_per_cm3": 7.41, "formation_energy_eV_per_atom": -0.218, "band_gap_eV": 0.0, "magnetic_order": "ferromagnetic", "net_spin_moment_μB_per_formula_unit": 4.0, "largest_atomic_spin_moment_μB": 3.68}, "measured": ["Measured at an unlisted temperature: a = 5.927 Å (Otto et al., Journal of Physics: Condensed Matter 1, 2341, 1989; COD 1538915). The relaxed volume is 1.3% larger."], "notes_on_the_results": {"notes": ["Relaxed MnNiSb: space group F-43m, 3 atoms in the primitive cell, 17.58 Å³ per atom, 7.41 g/cm³", "Neighbours: Mn has 4 Ni at 2.58 Å and 6 Sb at 2.98 Å. Ni has 4 Sb at 2.58 Å and 4 Mn at 2.58 Å. Sb has 4 Ni at 2.58 Å and 6 Mn at 2.98 Å.", "Formation energy: −0.218 eV per atom, from α-Mn (space group I-43m, taken as ferrimagnetic, unlike the real metal), ferromagnetic fcc Ni (space group Fm-3m) and rhombohedral Sb (space group R-3m).", "Magnetism: ferromagnetic, with a net moment of 4.00 μB per formula unit (μ₀M = 0.884 T). The moments within atomic spheres, whose radii are about 0.4 of each atom's shortest bond and so grow with it, are Mn 3.68, Ni 0.24, Sb −0.05 μB.", "This is the lowest state found from five collinear starts. On the structure relaxed from parallel spins, rougher runs with fewer k-points give the states these energies in meV per Mn, by the share of Mn–Mn pairs that are opposed: parallel, 0; 1/4 at 4.21 Å and half at 5.95 Å, +85; 2/3 at 4.21 Å and none at 5.95 Å, +165; 2/3 at 4.21 Å and 1/3 at 5.95 Å, +190. With each relaxed and with the full k-points, the best other state of short period lies 165 meV per Mn higher. An order that turns over less often, as with two layers up and two down, or unevenly, as with one spin in four, lies closer to parallel spins, at +85 meV per Mn in the rougher runs, but isn't counted as the best other state. The list leaves out further states, from +202 up.", "Band gap (revPBE): none, so it is a metal. The density of states at the Fermi level, averaged over about 0.1 eV, is 0.26 per eV per atom. Its spin polarisation is 95%, in favour of the majority spin. It is a half-metal: the minority spin has a gap of 0.49 eV, with the Fermi level 0.07 eV above the gap's lower edge."]}, "run_times": {"this_calculation": ["revPBE single point, 9 runs (spin-polarised): from 3 s (3 atoms, 6×6×6 k-mesh) to 34 s (6 atoms, 810 k-points) on 4 vCPUs (AMD EPYC), summing to 1.7 min.", "revPBE relaxation, 3 runs (spin-polarised): from 12 s (3 atoms, 9×9×9 k-mesh, 4 steps) to 56 s (6 atoms, 392 k-points, 4 steps) on 4 vCPUs (AMD EPYC), summing to 92 s.", "revPBE relaxation (6 atoms, 810 k-points, spin-polarised, 3 steps): 20 s on 16 vCPUs (AMD EPYC).", "revPBE single point with band energies, 3 runs (3 atoms, 16×16×16 k-mesh, spin-polarised): from 14 s (bands at 22 k-points) to 20 s (bands at 145 k-points) on 4 vCPUs (AMD EPYC), summing to 48 s.", "Together these used 22 vCPU-minutes."]}}